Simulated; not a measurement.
{"material": "GaAs/Zn₀.₃₁₂₅Mg₀.₆₈₇₅S on GaAs(110)", "family": "junctions between semiconductors of different families", "design": {"substrate": "GaAs", "face": "110", "first": "GaAs", "second": "Zn0.3125Mg0.6875S"}, "junction": "GaAs/Zn₀.₃₁₂₅Mg₀.₆₈₇₅S on GaAs(110)", "substrate": "GaAs", "face": "110", "method": "VASP. Each layer is strained to the substrate's lattice and relaxed in r²SCAN+rVV10. Its band edges are HSE06's, plus the shift that spin–orbit coupling gives the valence edge in r²SCAN. A superlattice of the two, relaxed in r²SCAN, lines them up. An alloy's conduction edge is the centre of its lowest unfolded valley. Its valence edge comes from the centre of its cell's three top levels, split again by the standard three-band formula, with its parents' calculated splitting under this strain and the cell's own strength of spin–orbit coupling.", "check_against_measurements": {"summary": "Against 14 measured junctions between families, the barrier for holes missed by 0.38 eV on average and by up to 0.75. Ten have germanium or its tin alloy as one side, six of them from one laboratory, and all ten steps came out too large in size. Only two join a III–V to a II–VI, and both came out about 0.2 eV too small. The other two, with silicon and copper chloride, came out 0.6 eV too small, and silicon-rich layers were left out of these rules after that was seen. Ten were measured on (001), where the offset depends on the interface's make-up, and all were calculated on (110). Barriers for electrons missed by 0.34 on average, their changes were no better than predicting none, and the gaps weren't scored.", "properties": {"barrier for holes": {"bar": "missed, with values 0.38 eV off on average against a bar of 0.34, though its error in a change is 0.17 where predicting no change has 0.49", "least_change_taken_as_resolved": "0.65 eV"}}, "failed": {"barrier for electrons": "an error in a change of 0.34 eV, against a bar of 0.17 and 0.33 for predicting no change"}}, "limits": "The atoms are at rest and the interfaces abrupt. Each layer is taken as coherent and uniform, whether or not it could be grown so. This method's gaps are mostly too small, by up to about 0.3 eV in cubic III–V compounds, 0.5 in cubic II–VI ones and 0.9 in ZnO, so it can close a narrow gap that is really open. Real interfaces between families mix and dope each other, which is left out. Against the centre of the top levels in cells of 256 atoms, in r²SCAN without spin–orbit coupling, an alloy's valence edge was mostly within 0.04 eV, but up to 0.12 too low in alloys of very unlike anions, whose highest, partly localised level lay up to 0.18 above it. The small cell also mixes the valleys, so the conduction edge can lie 0.3 eV above the cell's lowest level, and is then uncertain by about 0.1.", "definition": "A barrier is the step in energy that a carrier meets in passing from the first layer into the second, as the mean of the superlattice's two interfaces. For electrons it is the second layer's conduction edge less the first's, and for holes the first layer's valence edge less the second's.", "barriers_eV": {"HSE06": {"electrons": 0.312, "holes": 2.129}, "HSE06 with spin–orbit coupling": {"electrons": 0.312, "holes": 2.232}}, "alignment_as_calculated": "of type I, with both carriers in the first layer, though its smaller barrier is near enough to zero for the method's error to change the type", "first_layer": {"material": "GaAs", "cell": "four atoms", "unstrained_a_by_Vegards_law_A": 5.651, "mean_strain_in_plane_percent": 0.0, "strain_along_growth_axis_percent": -0.0, "mean_tensile_stress_in_plane_GPa": -0.0, "mean_bond_lengths_A": {"Ga–As": 2.447}, "band_gap_eV": {"HSE06": 1.412, "HSE06 with spin–orbit coupling": 1.304}, "HSE06_valleys_above_conduction_edge_eV": {"Γ": [-0.0], "L": [0.35, 0.35, 0.35, 0.35], "Δ": [0.62, 0.62, 0.62], "X": [0.65, 0.65, 0.65]}, "r2SCAN_splitting_of_top_two_valence_bands_eV": 0.0, "structure_before_relaxing": {"cell_A": [[3.996, 0.0, 0.0], [0.0, 5.651, 0.0], [0.0, 0.0, 3.996]], "symbols": ["Ga", "As", "Ga", "As"], "positions_A": [[0.0, 0.0, 0.999], [0.0, 1.413, 2.997], [1.998, 2.826, 2.997], [1.998, 4.238, 0.999]]}, "structure_after_relaxing": {"cell_A": [[3.996, 0.0, 0.0], [0.0, 5.651, 0.0], [0.0, 0.0, 3.996]], "symbols": ["Ga", "As", "Ga", "As"], "positions_A": [[0.0, 0.0, 0.999], [0.0, 1.413, 2.997], [1.998, 2.826, 2.997], [1.998, 4.238, 0.999]]}}, "second_layer": {"material": "Zn0.3125Mg0.6875S", "cell": "one special quasirandom structure of 32 atoms", "unstrained_a_by_Vegards_law_A": 5.561, "mean_strain_in_plane_percent": 1.62, "strain_along_growth_axis_percent": -1.26, "mean_tensile_stress_in_plane_GPa": 1.8, "mean_bond_lengths_A": {"Mg–S": 2.451, "Zn–S": 2.367}, "band_gap_eV": {"HSE06": 3.853, "HSE06 with spin–orbit coupling": 3.848}, "HSE06_valleys_above_conduction_edge_eV": {"Γ": [0.0], "X": [0.67, 0.67, 0.68], "Δ": [0.87, 0.87, 0.86], "L": [1.5, 1.4, 1.63, 1.66]}, "splitting_of_top_two_valence_bands_from_its_parents_under_this_strain_eV": 0.129, "small_cells_own_highest_level_above_the_valence_edge_eV": 0.003, "structure_before_relaxing": {"cell_A": [[7.992, 0.0, 0.0], [0.0, 11.302, 0.0], [0.0, 0.0, 7.789]], "symbols": ["Zn", "S", "Mg", "S", "Zn", "S", "Zn", "S", "Mg", "S", "Zn", "S", "Mg", "S", "Mg", "S", "Zn", "S", "Mg", "S", "Mg", "S", "Mg", "S", "Mg", "S", "Mg", "S", "Mg", "S", "Mg", "S"], "positions_A": [[0.0, 0.0, 0.974], [0.0, 1.413, 2.921], [1.998, 2.826, 2.921], [1.998, 4.238, 0.974], [0.0, 0.0, 4.868], [0.0, 1.413, 6.815], [1.998, 2.826, 6.815], [1.998, 4.238, 4.868], [0.0, 5.651, 0.974], [0.0, 7.064, 2.921], [1.998, 8.476, 2.921], [1.998, 9.889, 0.974], [0.0, 5.651, 4.868], [0.0, 7.064, 6.815], [1.998, 8.476, 6.815], [1.998, 9.889, 4.868], [3.996, 0.0, 0.974], [3.996, 1.413, 2.921], [5.994, 2.826, 2.921], [5.994, 4.238, 0.974], [3.996, 0.0, 4.868], [3.996, 1.413, 6.815], [5.994, 2.826, 6.815], [5.994, 4.238, 4.868], [3.996, 5.651, 0.974], [3.996, 7.064, 2.921], [5.994, 8.476, 2.921], [5.994, 9.889, 0.974], [3.996, 5.651, 4.868], [3.996, 7.064, 6.815], [5.994, 8.476, 6.815], [5.994, 9.889, 4.868]]}, "structure_after_relaxing": {"cell_A": [[7.992, 0.0, 0.0], [0.0, 11.302, 0.0], [0.0, 0.0, 7.765]], "symbols": ["Zn", "S", "Mg", "S", "Zn", "S", "Zn", "S", "Mg", "S", "Zn", "S", "Mg", "S", "Mg", "S", "Zn", "S", "Mg", "S", "Mg", "S", "Mg", "S", "Mg", "S", "Mg", "S", "Mg", "S", "Mg", "S"], "positions_A": [[0.022, -0.009, 0.974], [0.003, 1.323, 2.914], [1.993, 2.745, 2.9], [1.99, 4.182, 0.922], [0.032, -0.011, 4.853], [0.067, 1.353, 6.796], [1.982, 2.756, 6.813], [2.003, 4.158, 4.905], [0.013, 5.635, 0.969], [0.058, 7.135, 2.905], [1.977, 8.526, 2.892], [1.998, 9.962, 1.017], [0.029, 5.631, 4.852], [-0.0, 7.098, 6.797], [1.987, 8.513, 6.798], [1.942, 9.91, 4.796], [3.972, -0.003, 0.971], [3.998, 1.369, 2.864], [6.001, 2.752, 2.909], [5.997, 4.239, 0.978], [3.978, -0.022, 4.854], [3.924, 1.403, 6.846], [5.997, 2.749, 6.805], [5.999, 4.229, 4.85], [3.98, 5.638, 0.968], [3.928, 7.154, 2.91], [6.0, 8.529, 2.91], [5.991, 10.029, 0.964], [3.98, 5.634, 4.851], [3.999, 7.116, 6.792], [6.006, 8.523, 6.802], [6.058, 9.986, 4.864]]}}, "superlattice_before_relaxing": {"cell_A": [[7.992, 0.0, 0.0], [0.0, 11.302, 0.0], [0.0, 0.0, 31.514]], "symbols": ["Ga", "As", "Ga", "As", "Ga", "As", "Ga", "As", "Ga", "As", "Ga", "As", "Ga", "As", "Ga", "As", "Ga", "As", "Ga", "As", "Ga", "As", "Ga", "As", "Ga", "As", "Ga", "As", "Ga", "As", "Ga", "As", "Ga", "As", "Ga", "As", "Ga", "As", "Ga", "As", "Ga", "As", "Ga", "As", "Ga", "As", "Ga", "As", "Ga", "As", "Ga", "As", "Ga", "As", "Ga", "As", "Ga", "As", "Ga", "As", "Ga", "As", "Ga", "As", "Zn", "S", "Mg", "S", "Zn", "S", "Zn", "S", "Mg", "S", "Zn", "S", "Mg", "S", "Mg", "S", "Zn", "S", "Mg", "S", "Mg", "S", "Mg", "S", "Mg", "S", "Mg", "S", "Mg", "S", "Mg", "S", "Zn", "S", "Mg", "S", "Zn", "S", "Zn", "S", "Mg", "S", "Zn", "S", "Mg", "S", "Mg", "S", "Zn", "S", "Mg", "S", "Mg", "S", "Mg", "S", "Mg", "S", "Mg", "S", "Mg", "S", "Mg", "S"], "positions_A": [[0.0, 0.0, 0.999], [0.0, 1.413, 2.997], [1.998, 2.826, 2.997], [1.998, 4.238, 0.999], [0.0, 0.0, 4.995], [0.0, 1.413, 6.993], [1.998, 2.826, 6.993], [1.998, 4.238, 4.995], [0.0, 0.0, 8.991], [0.0, 1.413, 10.989], [1.998, 2.826, 10.989], [1.998, 4.238, 8.991], [0.0, 0.0, 12.987], [0.0, 1.413, 14.984], [1.998, 2.826, 14.984], [1.998, 4.238, 12.987], [0.0, 5.651, 0.999], [0.0, 7.064, 2.997], [1.998, 8.476, 2.997], [1.998, 9.889, 0.999], [0.0, 5.651, 4.995], [0.0, 7.064, 6.993], [1.998, 8.476, 6.993], [1.998, 9.889, 4.995], [0.0, 5.651, 8.991], [0.0, 7.064, 10.989], [1.998, 8.476, 10.989], [1.998, 9.889, 8.991], [0.0, 5.651, 12.987], [0.0, 7.064, 14.984], [1.998, 8.476, 14.984], [1.998, 9.889, 12.987], [3.996, 0.0, 0.999], [3.996, 1.413, 2.997], [5.994, 2.826, 2.997], [5.994, 4.238, 0.999], [3.996, 0.0, 4.995], [3.996, 1.413, 6.993], [5.994, 2.826, 6.993], [5.994, 4.238, 4.995], [3.996, 0.0, 8.991], [3.996, 1.413, 10.989], [5.994, 2.826, 10.989], [5.994, 4.238, 8.991], [3.996, 0.0, 12.987], [3.996, 1.413, 14.984], [5.994, 2.826, 14.984], [5.994, 4.238, 12.987], [3.996, 5.651, 0.999], [3.996, 7.064, 2.997], [5.994, 8.476, 2.997], [5.994, 9.889, 0.999], [3.996, 5.651, 4.995], [3.996, 7.064, 6.993], [5.994, 8.476, 6.993], [5.994, 9.889, 4.995], [3.996, 5.651, 8.991], [3.996, 7.064, 10.989], [5.994, 8.476, 10.989], [5.994, 9.889, 8.991], [3.996, 5.651, 12.987], [3.996, 7.064, 14.984], [5.994, 8.476, 14.984], [5.994, 9.889, 12.987], [0.022, 11.293, 16.958], [0.003, 1.323, 18.897], [1.993, 2.745, 18.884], [1.99, 4.182, 16.906], [0.032, 11.291, 20.836], [0.067, 1.353, 22.78], [1.982, 2.756, 22.796], [2.003, 4.158, 20.889], [0.013, 5.635, 16.952], [0.058, 7.135, 18.888], [1.977, 8.526, 18.876], [1.998, 9.962, 17.0], [0.029, 5.631, 20.836], [7.991, 7.098, 22.781], [1.987, 8.513, 22.781], [1.942, 9.91, 20.78], [3.972, 11.299, 16.955], [3.998, 1.369, 18.847], [6.001, 2.752, 18.892], [5.997, 4.239, 16.962], [3.978, 11.28, 20.837], [3.924, 1.403, 22.829], [5.997, 2.749, 22.788], [5.999, 4.229, 20.834], [3.98, 5.638, 16.952], [3.928, 7.154, 18.893], [6.0, 8.529, 18.894], [5.991, 10.029, 16.948], [3.98, 5.634, 20.834], [3.999, 7.116, 22.775], [6.006, 8.523, 22.785], [6.058, 9.986, 20.847], [0.022, 11.293, 24.723], [0.003, 1.323, 26.662], [1.993, 2.745, 26.649], [1.99, 4.182, 24.671], [0.032, 11.291, 28.602], [0.067, 1.353, 30.545], [1.982, 2.756, 30.561], [2.003, 4.158, 28.654], [0.013, 5.635, 24.718], [0.058, 7.135, 26.653], [1.977, 8.526, 26.641], [1.998, 9.962, 24.765], [0.029, 5.631, 28.601], [7.991, 7.098, 30.546], [1.987, 8.513, 30.546], [1.942, 9.91, 28.545], [3.972, 11.299, 24.72], [3.998, 1.369, 26.612], [6.001, 2.752, 26.657], [5.997, 4.239, 24.727], [3.978, 11.28, 28.602], [3.924, 1.403, 30.594], [5.997, 2.749, 30.553], [5.999, 4.229, 28.599], [3.98, 5.638, 24.717], [3.928, 7.154, 26.658], [6.0, 8.529, 26.659], [5.991, 10.029, 24.713], [3.98, 5.634, 28.599], [3.999, 7.116, 30.54], [6.006, 8.523, 30.55], [6.058, 9.986, 28.612]]}, "superlattice_after_relaxing": {"cell_A": [[7.992, 0.0, 0.0], [0.0, 11.302, 0.0], [0.0, 0.0, 31.514]], "symbols": ["Ga", "As", "Ga", "As", "Ga", "As", "Ga", "As", "Ga", "As", "Ga", "As", "Ga", "As", "Ga", "As", "Ga", "As", "Ga", "As", "Ga", "As", "Ga", "As", "Ga", "As", "Ga", "As", "Ga", "As", "Ga", "As", "Ga", "As", "Ga", "As", "Ga", "As", "Ga", "As", "Ga", "As", "Ga", "As", "Ga", "As", "Ga", "As", "Ga", "As", "Ga", "As", "Ga", "As", "Ga", "As", "Ga", "As", "Ga", "As", "Ga", "As", "Ga", "As", "Zn", "S", "Mg", "S", "Zn", "S", "Zn", "S", "Mg", "S", "Zn", "S", "Mg", "S", "Mg", "S", "Zn", "S", "Mg", "S", "Mg", "S", "Mg", "S", "Mg", "S", "Mg", "S", "Mg", "S", "Mg", "S", "Zn", "S", "Mg", "S", "Zn", "S", "Zn", "S", "Mg", "S", "Zn", "S", "Mg", "S", "Mg", "S", "Zn", "S", "Mg", "S", "Mg", "S", "Mg", "S", "Mg", "S", "Mg", "S", "Mg", "S", "Mg", "S"], "positions_A": [[0.015, 0.072, 1.048], [-0.001, 1.569, 2.986], [1.998, 2.977, 3.013], [1.994, 4.284, 0.959], [-0.001, 0.139, 4.982], [0.0, 1.552, 6.988], [1.998, 2.967, 7.004], [1.998, 4.387, 5.009], [0.001, 0.144, 8.993], [0.001, 1.564, 10.99], [1.998, 2.978, 11.01], [1.998, 4.381, 9.003], [0.002, 0.153, 12.984], [0.004, 1.457, 15.045], [1.998, 2.853, 14.943], [1.998, 4.382, 13.026], [-0.001, 5.682, 1.081], [0.004, 7.214, 2.987], [2.0, 8.638, 3.006], [2.004, 9.989, 0.989], [-0.0, 5.801, 4.993], [0.001, 7.21, 6.993], [1.998, 8.622, 7.013], [1.999, 10.029, 5.016], [0.001, 5.792, 8.985], [0.0, 7.193, 10.986], [1.998, 8.609, 11.011], [1.999, 10.03, 9.014], [-0.001, 5.813, 13.006], [-0.004, 7.191, 15.006], [1.999, 8.562, 14.939], [1.999, 10.045, 12.999], [3.985, 0.083, 1.08], [3.998, 1.573, 3.01], [5.995, 2.99, 3.021], [5.997, 4.307, 0.984], [3.998, 0.139, 4.994], [3.996, 1.554, 6.993], [5.995, 2.966, 7.013], [5.995, 4.386, 5.023], [3.996, 0.144, 8.993], [3.995, 1.566, 10.983], [5.995, 2.976, 11.013], [5.995, 4.381, 9.009], [3.995, 0.154, 12.972], [3.991, 1.457, 15.025], [5.993, 2.85, 14.948], [5.994, 4.376, 13.029], [3.996, 5.681, 1.063], [3.993, 7.209, 2.979], [5.993, 8.641, 2.992], [5.992, 10.015, 0.984], [3.997, 5.799, 4.988], [3.996, 7.21, 6.991], [5.994, 8.621, 7.008], [5.994, 10.024, 5.009], [3.996, 5.792, 8.985], [3.997, 7.193, 10.988], [5.995, 8.61, 10.998], [5.994, 10.032, 9.005], [3.997, 5.812, 13.01], [4.0, 7.187, 15.014], [5.993, 8.574, 14.913], [5.994, 10.049, 12.977], [0.015, 11.211, 16.932], [0.002, 1.177, 18.927], [1.992, 2.586, 18.898], [1.998, 4.111, 16.963], [0.025, 11.144, 20.853], [0.063, 1.225, 22.781], [1.986, 2.622, 22.785], [1.998, 4.027, 20.88], [0.014, 5.556, 16.981], [0.055, 7.01, 18.931], [1.978, 8.389, 18.857], [1.996, 9.835, 16.963], [0.02, 5.492, 20.854], [7.987, 6.958, 22.793], [1.983, 8.366, 22.769], [1.941, 9.769, 20.769], [3.978, 11.208, 16.903], [3.998, 1.219, 18.86], [6.003, 2.594, 18.862], [5.994, 4.136, 16.95], [3.973, 11.136, 20.846], [3.932, 1.272, 22.825], [6.0, 2.627, 22.762], [5.992, 4.092, 20.795], [3.982, 5.565, 17.003], [3.938, 7.041, 18.947], [6.009, 8.396, 18.855], [5.993, 9.89, 16.893], [3.974, 5.502, 20.859], [3.998, 6.982, 22.792], [6.007, 8.386, 22.769], [6.05, 9.84, 20.823], [0.024, 11.153, 24.713], [-0.0, 1.181, 26.656], [1.991, 2.596, 26.621], [1.991, 4.05, 24.663], [0.027, 11.14, 28.594], [0.074, 1.295, 30.495], [1.982, 2.748, 30.573], [1.999, 4.042, 28.588], [0.018, 5.501, 24.728], [0.055, 7.004, 26.664], [1.98, 8.39, 26.619], [1.999, 9.821, 24.743], [0.024, 5.48, 28.593], [7.991, 6.93, 30.572], [1.984, 8.359, 30.513], [1.941, 9.765, 28.523], [3.972, 11.164, 24.715], [3.999, 1.223, 26.62], [6.002, 2.612, 26.605], [5.994, 4.115, 24.697], [3.97, 11.142, 28.619], [3.926, 1.352, 30.572], [6.008, 2.681, 30.497], [5.994, 4.11, 28.522], [3.972, 5.511, 24.73], [3.937, 7.027, 26.671], [6.006, 8.401, 26.626], [5.992, 9.892, 24.689], [3.973, 5.486, 28.59], [3.998, 6.952, 30.559], [6.008, 8.37, 30.531], [6.049, 9.838, 28.593]]}, "run_times": ["r²SCAN+rVV10 relaxation of a strained layer in VASP, 2 runs (4 to 32 atoms): 31 to 4,038 s each on 16 vCPUs (AMD EPYC).", "r²SCAN and HSE06 levels of a strained layer in VASP, 2 runs (4 to 32 atoms): 118 to 924 s each on 16 vCPUs (AMD EPYC).", "r²SCAN levels of a strained layer, without and with spin–orbit coupling, in VASP, 2 runs (4 to 32 atoms): 30 to 625 s each on 16 vCPUs (AMD EPYC).", "r²SCAN relaxation of the superlattice in VASP (128 atoms): 4,320 s on 60 vCPUs (AMD EPYC)."]}